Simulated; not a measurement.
{"formula": "FeH10C8O12", "space_group": "P-1", "property": "Bader charges", "method": {"name": "r²SCAN+U+rVV10 (U = 2.5 eV on Fe), with Bader's analysis of the density", "program": "our DFT code", "known_error": "In our tests on over 100 crystals, our DFT code's and VASP's mean charges of an element differed by 0.01 e in the median, and by about 0.3 e at most, in perchlorates, where our DFT code's match a calculation with all the electrons."}, "notes": ["Sites are numbered by element in the order of the structure's list, and are given only where an element's atoms differ by 0.05 e or more.", "A Bader charge is not an oxidation state: in a salt it's usually smaller, and in an alloy it also counts how the atoms share the space.", "Our own script averages the atoms' charges, and gives any maximum of the density on a bond between two like atoms of a non-metal or metalloid to those atoms.", "The remaining notes are on the crystal's structure and ground state.", "In our tests on oxides, the gap in r²SCAN with a U missed measured ones by 0.5 eV on average, and was about as often too wide as too narrow.", "r²SCAN+U+rVV10 can choose the wrong magnetic order, or give one to a crystal that really has none."], "caution": "The crystal's structure or ground state is in some doubt; see the notes after the results.", "values": {"mean_charges_e": {"Fe": 1.59, "H": 0.65, "C": 0.88, "O": -1.26}, "charges_of_unlike_sites_e": {"C1": 0.94, "C2": 0.77, "C3": 0.85, "C4": 0.96, "O1": -1.25, "O2": -1.25, "O3": -1.27, "O4": -1.23, "O5": -1.28, "O6": -1.29}, "mean_basin_volumes_Å3": {"Fe": 9.5, "H": 1.5, "C": 7.3, "O": 16.2}}, "structure": {"cell": {"a": 5.064, "b": 7.255, "c": 8.744, "alpha": 65.12, "beta": 76.65, "gamma": 75.45}, "sites": [["Fe", "1a", 0, 0, 0], ["H", "1b", 0, 0, 0.5], ["H", "1g", 0, 0.5, 0.5], ["H", "2i", 0.0998, 0.3822, 0.8551], ["H", "2i", 0.1837, 0.2981, 0.0358], ["H", "2i", 0.2339, 0.8301, 0.2807], ["H", "2i", 0.4635, 0.7833, 0.1375], ["C", "2i", 0.3287, 0.3173, 0.281], ["C", "2i", 0.365, 0.7973, 0.5667], ["C", "2i", 0.3693, 0.3327, 0.436], ["C", "2i", 0.3975, 0.818, 0.7201], ["O", "2i", 0.1408, 0.3794, 0.1929], ["O", "2i", 0.1829, 0.8749, 0.4664], ["O", "2i", 0.2024, 0.2607, 0.9362], ["O", "2i", 0.2269, 0.4152, 0.5374], ["O", "2i", 0.2648, 0.9172, 0.8067], ["O", "2i", 0.2624, 0.8084, 0.1744]], "relaxed_in": "r²SCAN+U+rVV10 (U = 2.5 eV on Fe)", "starting_structure": "a measured one from the Crystallography Open Database"}, "ground_state": {"method": "r²SCAN+U+rVV10", "program": "our DFT code", "energy_above_hull_meV_per_atom": 195, "magnetic_order": "ferromagnetic", "kind_of_order_is_decided_in_this_method": false}, "notes_on_the_results": {"notes": ["The remaining notes are on the crystal's structure and ground state.", "Its volume ends 5% smaller than in the measured structure from which it began. The calculation leaves out thermal and zero-point expansion.", "The magnetic order is undecided, since the lowest states are too close to rank with confidence."]}, "run_times": {"this_property": ["Our DFT code, r²SCAN+U+rVV10 single point with Bader charges (31 atoms, 160 k-points, spin-polarised): 55 s on 16 vCPUs (AMD EPYC)."]}}